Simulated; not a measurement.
{"formula": "BaSnO3", "space_group": "Pm-3m", "property": "orbital make-up of the electronic states", "method": {"name": "r²SCAN, with Löwdin's projections of the states", "program": "our DFT code", "known_error": "In our tests on 61 crystals, our DFT code and VASP agreed within 0.05 eV on a centre and 1 point on a share nine times in ten, but another choice of orbitals often changes a share by 10 to 60% of itself, and typically moves a centre by 0.1 eV, or by 0.3 for an early metal's d and 0.7 for a metal's p."}, "notes": ["Our DFT code projects the states on free atoms' orbitals, made orthogonal by Löwdin's method, and our own script averages over energy, so counts and shares are approximate.", "A shell's centre is the mean energy of the middle 80% of its filled states, over all its element's atoms, and its marks are the means around their 10% and 90% points. Its count includes its share of the bonds, so a formally empty shell has one too.", "What a shell has below the lowest energy that is counted, as in the 2s bands of N, O and F, is left out, so its count can be short.", "Energies are from the valence-band top, and states are counted down to −12 eV, or −17 for Ba 5p and Sn 5s. A shell may have gaps between its marks, so its centre is a mean and needn't be a level. Weight in a distant band can pull a mark far out, and the centre too.", "The shares of the highest filled and the lowest empty state are means over any states that are degenerate with them. Those within 0.3 eV can differ, since a flatter band nearby can outweigh that state.", "The rest of the states lies in shells that aren't named, such as most elements' outer s, or in no orbital, as between the atoms. Most metals' empty p shells aren't projected on, so their neighbours' counts and shares take in part of that weight.", "The empty d shell of Ba is projected on for the shares, and not for the counts.", "The d shell of Ba is wide enough to take in part of the neighbours' states, so its weight in the filled states can be too high.", "These states are calculated without spin–orbit coupling, which would split Ba 5p and Sn 5p.", "The remaining notes are on the crystal's structure and ground state.", "The gap of an oxide of Zn, Cd, In or tetravalent Sn in r²SCAN is often half the real one."], "values": {"filled_shells": {"Ba 5p": {"electrons_per_atom": 5.9, "centre_eV": -10.25, "lower_mark_eV": -10.5, "upper_mark_eV": -9.2}, "Sn 5s": {"electrons_per_atom": 0.6, "centre_eV": -6.68, "lower_mark_eV": -9.0, "upper_mark_eV": -4.4}, "Sn 5p": {"electrons_per_atom": 0.9, "centre_eV": -3.88, "lower_mark_eV": -7.0, "upper_mark_eV": -1.7}, "O 2p": {"electrons_per_atom": 5.2, "centre_eV": -1.69, "lower_mark_eV": -5.0, "upper_mark_eV": -0.4}}, "shares_within_0.3_eV_of_the_valence_band_top_percent": {"O 2p": 97, "Ba 5d": 2, "the rest": 1}, "shares_within_0.3_eV_of_the_conduction_band_bottom_percent": {"Sn 5s": 64, "O 2p": 6, "Sn 5p": 1, "the rest": 30}, "shares_of_the_highest_filled_state_percent": {"O 2p": 99, "the rest": 1}, "shares_of_the_lowest_empty_state_percent": {"Sn 5s": 67, "the rest": 33}}, "structure": {"cell": {"a": 4.131}, "sites": [["Ba", "1a", 0, 0, 0], ["Sn", "1b", 0.5, 0.5, 0.5], ["O", "3c", 0, 0.5, 0.5]], "relaxed_in": "r²SCAN", "starting_structure": "a calculated one from the Open Quantum Materials Database"}, "ground_state": {"method": "r²SCAN", "program": "our DFT code", "energy_above_hull_meV_per_atom": 0, "magnetic_order": "none"}, "notes_on_the_results": {"notes": ["The highest energy at which Ba 5p holds most of the states is −9.99 eV, and the next band begins 1.25 eV above that.", "The remaining notes are on the crystal's structure and ground state.", "The crystal's relaxation began in space group Imma with 10 atoms in the primitive cell, and ended within 0.03 Å of the higher symmetry of space group Pm-3m."]}, "run_times": {"this_property": ["Our DFT code, r²SCAN single point with density of states, 2 runs (5 atoms, 6×6×6 k-mesh, 14×14×14 k-mesh for the density of states): 5 to 7 s each on 4 vCPUs (AMD EPYC).", "Of these, the runs added for the analysis of the shells (methods run: r²SCAN) used 20 vCPU-seconds.", "Of these, the runs added for the analysis of the band edges (methods run: r²SCAN) used 28 vCPU-seconds.", "A calculation may also rest on runs that weren't added for it."]}}